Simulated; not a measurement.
{"series": "N2H4* + Br* → NH2NH* + HBr* on Mo(110)", "what_changes": "the layer that covers the face", "about": "These values are gathered from the members' own records, and the series may have further members that aren't given here. A pair of members is compared in the methods that have both. The methods disagree on it if two put it in opposite orders, each by more than any stated margin, and it's otherwise too close to tell if one is within that margin. Signs are counted likewise. A percentage is null where the mean size is within the margin. Agreement between methods doesn't show that they're right.", "quantities": [{"quantity": "the top above the reactants, in eV", "methods_and_checks": ["Plane-wave PAW DFT. rev-vdW-DF2 made the structures and vibrations, from starts that learned potentials proposed, and r²SCAN+rVV10, optB88-vdW and RPBE are single points on those structures. optB88-vdW is close kin to rev-vdW-DF2, so their agreement shows little. RPBE has no dispersion, so it binds large fragments too weakly, to the slab and to each other. A star marks what is adsorbed. Energies are electronic, with no zero-point energy unless they say so. PET-MAD ran with D3 dispersion. A covered cell keeps its whole layer, and no barrier to getting through that is counted. Against 15 barriers of small molecules on Ru, Rh, Ir and NiAl, derived from measurements (three are those of functionals that match molecular beams, one of them RPBE), the mean absolute error was 0.41 eV (46% of the mean size) in rev-vdW-DF2, 0.50 (55%) in r²SCAN+rVV10, 0.35 (39%) in optB88-vdW and 0.16 (18%) in RPBE. On average rev-vdW-DF2 put the 7 from the gas 0.56 eV (77%) too low, the 5 splittings on the surface 0.29 eV (31%) too low and the 3 recombinations 0.28 eV (22%) too high. In rev-vdW-DF2, 29 differences between them of over 0.2 eV (0.87 on average) were 58% off, and 86% had the right sign. So rev-vdW-DF2 missed our pass mark (0.2 eV and 25%, with differences under 50% off and 85% right in sign). RPBE met it. Trends between faces are barely tested. No measured case had a halogen, a precursor or a large ligand, or was on Mo or a silicide. That check is of clean faces. Among spectators only two values were checked, water's binding among O on Ru and CO's barrier to burning among O on Rh (with 0.44 of a layer, against the measured 0.5), and the mean absolute error was 0.18 eV (20% of the mean size) in rev-vdW-DF2, 0.33 (37%) in r²SCAN+rVV10, 0.18 (21%) in optB88-vdW and 0.27 (30%) in RPBE. These are too few for a pass."], "members": [{"member": "none", "note": "On the lowest proposed path DFT couldn't converge this step's saddle, so the barrier is only an estimate, which may be too high or too low.", "rev-vdW-DF2": 1.87, "r²SCAN+rVV10": 2.03, "optB88-vdW": 1.84, "RPBE": 1.84}, {"member": "Br*, 4 in the cell, or 3.6 a nm²", "rev-vdW-DF2": 2.05, "r²SCAN+rVV10": 2.22, "optB88-vdW": 2.01, "RPBE": 2.0}, {"member": "Br*, 6 in the cell, or 5.3 a nm²", "note": "Its own record lists doubts. ", "rev-vdW-DF2": 1.76, "r²SCAN+rVV10": 1.89, "optB88-vdW": 1.78, "RPBE": 1.77}], "agreement": {"margin": 0.05, "all methods but RPBE": {"on_each_member's_sign": {"agree": 3, "disagree": 0}, "on_each_pair's_order": {"agree": 3, "disagree": 0}}, "all methods": {"on_each_member's_sign": {"agree": 3, "disagree": 0}, "on_each_pair's_order": {"agree": 3, "disagree": 0}}, "r²SCAN+rVV10 against rev-vdW-DF2": {"on_each_member's_sign": {"agree": 3, "disagree": 0}, "on_each_pair's_order": {"agree": 3, "disagree": 0}, "mean_difference": 0.153, "mean_absolute_difference_as_percent_of_the_mean_size": 8.1, "mean_absolute_difference_in_changes_between_members_as_percent_of_their_mean_size": 13.8}, "optB88-vdW against rev-vdW-DF2": {"on_each_member's_sign": {"agree": 3, "disagree": 0}, "on_each_pair's_order": {"agree": 3, "disagree": 0}, "mean_difference": -0.0167, "mean_absolute_difference_as_percent_of_the_mean_size": 1.6, "mean_absolute_difference_in_changes_between_members_as_percent_of_their_mean_size": 20.7}, "RPBE against rev-vdW-DF2": {"on_each_member's_sign": {"agree": 3, "disagree": 0}, "on_each_pair's_order": {"agree": 3, "disagree": 0}, "mean_difference": -0.0233, "mean_absolute_difference_as_percent_of_the_mean_size": 1.6, "mean_absolute_difference_in_changes_between_members_as_percent_of_their_mean_size": 20.7}}}]}